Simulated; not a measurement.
{"formula": "BaCuSi2P3", "space_group": "P2_1/m", "property": "point defect", "of": {"defect": "Ba vacancy"}, "method": {"name": "HSE06 supercell at one k-point, with the atoms held where r²SCAN left them after a search in PBEsol, and corrected for its size", "program": "VASP 6.6.1, with our DFT code for the band gap and the permittivities, and pydefect 0.10.1 for the correction", "known_error": "This sort of defect wasn't checked systematically, but donors' levels deeper than 0.1 eV were 0.3 eV from measured ones on average, and anion vacancies' 0.5 eV."}, "notes": ["Charges from +2 to −2 were calculated, in a supercell of 56 atoms whose images lie 9.5 Å apart. There, at one mean-value k-point, away from Γ, VASP relaxed eight defect structures with PBEsol, and then, with r²SCAN, the best at each charge that the defect held. A relaxation stops, often at its first step in the second functional, once it is predicted to gain under 4 meV more in the first or 8 meV in the second, and that gain is counted. One that runs out of steps may have up to 50 meV left. The size correction (after Kumagai and Oba) uses a static permittivity of 13.0 to 17.2 by axis.", "VASP then ran HSE06 on one of the defect's structures and on the perfect cell, with the atoms held. Those are the states that were stable in r²SCAN or might become so, and the hybrid hasn't tested any other charge. The valence-band top is the perfect cell's highest level, moved by r²SCAN's step from its k-point to the true top, and the gap of 1.1 eV is HSE06's by our DFT code."], "caution": "Some of these results are doubtful; see the notes after them.", "values": {"host_band_gap_eV": 1.14, "stable_charges": null, "transition_levels": [{"charges": "0/-1", "above_valence_band_eV": null, "below_conduction_band_eV": null}, {"charges": "-1/-2", "above_valence_band_eV": null, "below_conduction_band_eV": null}]}, "structure": {"cell": {"a": 4.56, "b": 10.198, "c": 6.97, "beta": 109.24}, "sites": [["Ba", "2e", 0.2207, 0.25, 0.0088], ["Cu", "2e", 0.4138, 0.25, 0.5973], ["Si", "4f", 0.231, 0.559, 0.5274], ["P", "2e", 0.9147, 0.25, 0.3685], ["P", "4f", 0.3785, 0.5539, 0.2467]], "relaxed_in": "r²SCAN", "starting_structure": "a calculated one from the Open Quantum Materials Database"}, "ground_state": {"method": "r²SCAN", "program": "our DFT code", "energy_above_hull_meV_per_atom": 8, "magnetic_order": "none"}, "notes_on_the_results": {"notes": ["As the Fermi level rises through the gap, the defect's charge seems to go from 0 to −1, then −2. (0/−1) isn't settled: at a charge of 0, a further hole may well be held like the one before it, but this method can't show by how much. (−1/−2) isn't settled: at a charge of −1, its hole might trap itself in so polar a crystal, and no distortion that would trap it was calculated. It isn't known whether the defect can turn positive.", "Counting from the valence-band top, the study from r²SCAN's energies, in the same gap, has (0/−1) not settled; (−1/−2) not settled. Not all of that study's levels are settled.", "At a charge of −2, its 8 nearest P (at first 3.25 to 3.56 Å away) move about 0.05 Å outwards, its 3 nearest Cu (at first 3.27 to 3.90 Å away) move by up to 0.1 Å outwards and 0.2 Å inwards, and its 2 nearest Si (at first 3.89 Å away) move by under 0.05 Å on average.", "The study in r²SCAN has these doubts, which the hybrid hasn't tested. Two or more of the vacancy's holes can bond the anions around it in many ways, and the search began from few of those. In our tests on cations' vacancies a wider one lowered some states by over 1 eV, and changed the stable charges of 25 of 38, mostly by adding a positive one low in the gap. So at the charges that hold that many holes the energy may be too high, and a stable charge or a level may be missing or wrong.", "The remaining notes are on the crystal's structure and ground state.", "At its size, the gap in r²SCAN is typically 20 to 40% too narrow, by our tests, and can be under half the real one."]}, "run_times": {"this_property": ["Our DFT code, r²SCAN single point (14 atoms, 40 k-points): 11 s on 4 vCPUs (AMD EPYC).", "Our DFT code, HSE06 single point with band energies (14 atoms, 48 k-points, bands at 2 k-points): 2.7 min on 16 vCPUs (AMD EPYC).", "Our DFT code, r²SCAN single point with band energies (14 atoms, 81 k-points, bands at 4 k-points): 10 s on 4 vCPUs (AMD EPYC).", "Our DFT code, r²SCAN DFPT Γ-point phonons, permittivity and Born charges with their ground state (14 atoms, 90 k-points, further k-points of its own for the field's response): 2.5 min on 16 vCPUs (AMD EPYC).", "pydefect, finite-size charge corrections, 8 runs: 2 to 3 s each on 4 vCPUs (AMD EPYC), summing to 19 s.", "Its runs, timed or not, include those on the perfect crystal, and the semilocal search for the defect's structures."]}}